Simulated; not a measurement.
{"formula": "AuBrF6", "space_group": "P2_1", "property": "electronic permittivity and Born charges", "method": {"name": "HSE06 perturbation theory, with the ions held, on the structure from r²SCAN+rVV10", "program": "dft", "known_error": "In our tests of HSE06 on 19 crystals without moments, the electronic permittivity was typically 2% from the measured one, and at worst 35% too low."}, "notes": ["The indices and the reflectance, at normal incidence, hold well below the gap and above the vibrations, and the polarisability is by Clausius and Mossotti's relation. A single permittivity is a mean over directions, and the single index and the reflectance follow from the mean electronic permittivity. The principal indices are listed lowest first, and the birefringence is their spread.", "Tensors have x along a and y in the plane of a and b, and a Born tensor is that of the atom at its site's listed position, with a row for each direction of the field. An element's sites are numbered in the structure's order.", "The structure's stability wasn't tested in HSE06.", "The values leave out spin–orbit coupling.", "The remaining notes are on the crystal's structure and ground state.", "In our tests on compounds of Rh, Ir, Pd, Pt or Au with oxygen or a halogen, the gap in r²SCAN+rVV10 was typically 30 to 50% narrower than HSE06's, which may itself be too wide."], "values": {"electronic_permittivity": 2.65, "refractive_index": 1.63, "principal_refractive_indices": [1.457, 1.632, 1.775], "birefringence": 0.318, "reflectance_below_the_gap": 0.057, "electronic_polarisability_Å3_per_formula_unit": 10.3, "electronic_permittivity_tensor": [[2.27, 0, 0.24], [0, 3.15, 0], [0.24, 0, 2.52]], "born_charges_e": [{"site": "Au", "mean": 2.39, "tensor": [[1.25, 0.04, 0.3], [0.25, 3.28, 0.35], [-0.11, -0.15, 2.65]]}, {"site": "Br", "mean": 3.02, "tensor": [[2.7, -0.11, 0.81], [0.16, 4.27, 0.29], [1.39, -0.08, 2.08]]}, {"site": "F1", "mean": -1.19, "tensor": [[-0.51, -0.51, -0.24], [-0.61, -1.87, -0.95], [-0.26, -0.78, -1.19]]}, {"site": "F2", "mean": -0.78, "tensor": [[-0.55, 0.43, -0.13], [0.58, -1.35, 0.27], [-0.27, 0.38, -0.43]]}, {"site": "F3", "mean": -0.79, "tensor": [[-0.62, -0.09, 0.08], [-0.21, -1.13, 0.43], [0.14, 0.37, -0.62]]}, {"site": "F4", "mean": -1.14, "tensor": [[-0.78, 0.39, -0.3], [0.5, -1.71, 0.97], [-0.32, 0.9, -0.94]]}, {"site": "F5", "mean": -0.73, "tensor": [[-0.88, -0.35, -0.38], [-0.62, -0.67, -0.38], [-0.58, -0.34, -0.64]]}, {"site": "F6", "mean": -0.79, "tensor": [[-0.63, -0.22, -0.14], [-0.11, -0.83, -0.53], [-0.01, -0.35, -0.92]]}]}, "structure": {"cell": {"a": 5.158, "b": 5.658, "c": 8.436, "beta": 99.61}, "sites": [["Au", "2a", 0.2521, 0, 0.4056], ["Br", "2a", 0.0317, 0.9854, 0.8312], ["F", "2a", 0.1743, 0.8181, 0.2033], ["F", "2a", 0.1994, 0.7143, 0.871], ["F", "2a", 0.2069, 0.7257, 0.5302], ["F", "2a", 0.3013, 0.2798, 0.2745], ["F", "2a", 0.3076, 0.1446, 0.9267], ["F", "2a", 0.3293, 0.1866, 0.596]], "relaxed_in": "r²SCAN+rVV10", "starting_structure": "a calculated one from the Materials Project"}, "ground_state": {"method": "r²SCAN+rVV10", "program": "dft", "energy_above_hull_meV_per_atom": 0, "magnetic_order": "none"}, "run_times": {"this_property": ["HSE06 single point (16 atoms, 24 k-points): 36 s on 16 vCPUs (Intel Xeon).", "HSE06 DFPT permittivity and Born charges with their ground state (16 atoms, 24 k-points, further k-points of its own for the field's response): 98 s on 16 vCPUs (Intel Xeon).", "Together these used 36 vCPU-minutes."]}}